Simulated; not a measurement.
{"formula": "Mg6Cu16Si7", "space_group": "Fm-3m", "property": "vacancy", "of": {"defect": "Mg vacancy", "charge": 0}, "method": {"name": "r²SCAN supercell, relaxed in a fixed cell", "program": "dft", "known_error": "In 25 pure metals the vacancy's energy was 0.3 eV from the measured one on average and up to 1.1 eV off; no alloy or metallic compound was checked, and of magnetic compounds only two oxides, whose O vacancies were 0.3 and 0.9 eV too high."}, "notes": ["It is in a supercell of 58 atoms that repeats every 8.2 Å.", "In the compound the chemical potential of Mg is at most its element's, and wherever it is lower, the vacancy costs less by as much."], "values": {"formation_energy_with_its_atom_put_in_its_element_eV": 1.46, "the_same_with_no_atom_moved_eV": 1.51, "element_as": "hcp Mg (space group P6_3/mmc)", "change_of_net_moment_muB": 0.0}, "structure": {"cell": {"a": 11.584}, "sites": [["Mg", "24e", 0.2965, 0, 0], ["Cu", "32f", 0.1201, 0.1201, 0.1201], ["Cu", "32f", 0.3319, 0.3319, 0.3319], ["Si", "4a", 0, 0, 0], ["Si", "24d", 0, 0.25, 0.25]], "relaxed_in": "r²SCAN", "starting_structure": "a measured one from the Crystallography Open Database"}, "ground_state": {"method": "r²SCAN", "program": "dft", "energy_above_hull_meV_per_atom": 0, "magnetic_order": "none"}, "notes_on_the_results": {"notes": ["Relaxing moves the nearest atoms: 8 Cu by 0.02 Å inwards on average; 4 Si by 0.05 Å inwards; 4 Mg by under 0.01 Å on average.", "A learned potential (PET-OMat) gave DFT its first guess. It also pushed the atoms around this vacancy to look for other minima, and the lowest that it reached in that way led DFT to a higher form. Also relaxed: the same site from a pushed guess, 0.12 eV higher (its largest move is Cu's 2.48 Å and its shortest new contact is Cu–Cu at 2.68 Å)."]}, "run_times": {"this_property": ["The learned potential PET-OMat, relaxations of a supercell with a vacancy (57 atoms, 1 defect position): 30 s on 16 vCPUs (Intel Xeon).", "r²SCAN relaxation in a fixed cell, 3 runs (25 k-points): from 49 s (57 atoms, 3 steps) to 78 s (57 atoms, 4 steps) on 16 vCPUs (Intel Xeon), summing to 3.2 min.", "r²SCAN single point, 8 runs: from 29 s (57 atoms, 25 k-points) to 6.6 min (57 atoms, 196 k-points) on 16 vCPUs, summing to 22 min.", "r²SCAN single point (29 atoms, 50 k-points): 12 s on 4 vCPUs (AMD EPYC 9R45).", "Together these used 6.8 vCPU-hours.", "Its runs, timed or not, include those on the perfect crystal, but not any shared ones behind its element's energy."]}}